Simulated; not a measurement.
{"formula": "CsTa3O6(SeO3)2", "space_group": "P-3m1", "property": "surface energy and band edges", "of": {"face": "(1 0 -1 2)", "termination": "O, with O at 0.40 Å and Se at 1.02 Å beneath it as cut"}, "method": {"name": "r²SCAN on a slab, with HSE06 for the band edges that are marked so", "program": "dft", "known_error": "In our tests on ten faces, ionisation energies were on average 0.4 eV off in HSE06 and 0.8 in r²SCAN, and up to 1.1 and 1.7 too low (MgO), and seven faces' affinities 0.3 and 0.4 eV off on average, and up to 0.9 and 1.2; the surface energy is untested."}, "notes": ["The band edges are the crystal's own, and leave out the face's states in the gap.", "The slab is bare and stoichiometric. A learned potential (PET-OMat) chose its cut and starting positions, from which r²SCAN relaxed it, with its middle held. A reconstruction may have been missed.", "The values leave out spin–orbit coupling.", "The remaining notes are on the crystal's structure and ground state.", "In a wide-gap oxide of Ti, V, Nb, Ta, Mo or W, the gap in r²SCAN is typically 0 to 15% below the measured edge of absorption, by our tests."], "caution": "Some of these results are doubtful; see the notes after them.", "structure": {"cell": {"a": 5.549, "c": 10.662}, "sites": [["Cs", "1a", 0, 0, 0], ["Ta", "1b", 0, 0, 0.5], ["Ta", "2d", "1/3", "2/3", 0.3016], ["Se", "2d", "1/3", "2/3", 0.7501], ["O", "6i", 0.1658, 0.8342, 0.3918], ["O", "6i", 0.4925, 0.5075, 0.8233]], "relaxed_in": "r²SCAN", "starting_structure": "a measured one from the Crystallography Open Database", "slab": {"atoms": 90, "thickness_A": 17.8, "surface_cell": {"a": 5.55, "b": 14.35, "gamma": 90.0}}}, "values": {"surface_energy_J_per_m2": 0.62, "ionisation_energy_eV": 7.82, "electron_affinity_eV": 4.66, "ionisation_energy_hse06_eV": 8.59, "electron_affinity_hse06_eV": 4.41, "gap_at_face_eV": 2.43, "filled_surface_states_above_valence_top_eV": 0.73, "tensile_surface_stress_averaged_over_directions_N_per_m": 1.2, "outer_atoms_move_out_from_slab_middle_A": {"O": 0.33}}, "ground_state": {"method": "r²SCAN", "program": "dft", "energy_above_hull_meV_per_atom": 0, "magnetic_order": "none"}, "notes_on_the_results": {"notes": ["The surface stress isn't converged with thickness: a thinner slab gives 0.7 N/m.", "The cut breaks 5.0 Cs–O (3.35 Å) and 5.0 Ta–O (1.97 to 2.14 Å) bonds per nm², for the two new faces together."]}, "run_times": {"this_property": ["The learned potential PET-OMat, first guess at the structure, which DFT may not use (18 atoms): 12 s on 4 vCPUs (AMD EPYC).", "The learned potential PET-OMat, screening and relaxations of candidate slabs, 2 runs (at most 128 atoms): 3.5 min (1 face) and 10 min (12 faces) on 16 vCPUs (AMD EPYC).", "r²SCAN relaxation in a fixed cell, 4 runs (6 k-points, cell with vacuum): from 31 s (36 atoms, 5 steps) to 78 s (90 atoms, 11 steps) on 16 vCPUs (Intel Xeon), summing to 3.4 min.", "r²SCAN single point, 5 runs: from 15 s (36 atoms, 12 k-points, cell with vacuum) to 1.7 min (90 atoms, 8 k-points, cell with vacuum) on 16 vCPUs, summing to 3.5 min.", "r²SCAN single point, 3 runs: from 18 s (18 atoms, 56 k-points) to 51 s (54 atoms, 3 k-points, cell with vacuum) on 4 vCPUs (Intel Xeon), summing to 1.9 min.", "r²SCAN single point with band energies, 2 runs (bands at 18 k-points, cell with vacuum): 61 s (72 atoms, 12 k-points) and 1.8 min (90 atoms, 8 k-points) on 16 vCPUs (Intel Xeon).", "r²SCAN single point with band energies (18 atoms, 36 k-points, bands at 1 k-point): 5 s on 4 vCPUs (Intel Xeon).", "HSE06 single point with band energies (18 atoms, 36 k-points, bands at 1 k-point): 22 s on 16 vCPUs (Intel Xeon).", "HSE06 single point, 2 runs (cell with vacuum): 50 s (36 atoms, 6 k-points) and 68 s (54 atoms, 3 k-points) on 16 vCPUs.", "Together these used 6.9 vCPU-hours.", "These runs were for 2 cuts of its faces together."]}}